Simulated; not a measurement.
{"formula": "Ag2AuZn6", "space_group": "C2/m", "property": "electric field gradients and quadrupole couplings", "method": {"name": "r²SCAN", "program": "dft", "known_error": "These runs use's own PAW data, which differ from the ground state's."}, "notes": ["The gradients are for atoms at rest. Vzz is the tensor's principal value of largest size. A coupling is the size of eQVzz/h, for the isotope's tabulated quadrupole moment Q (Stone, IAEA, INDC(NDS)-0833, 2021). A site's number counts its element's sites in the structure's order.", "Spin–orbit coupling is left out, which can move the gradients at and beside Au. In our tests it moved some heavy elements' by next to nothing, and Bi's in Bi₂Se₃ by over half.", "The remaining notes are on the crystal's structure and ground state.", "The crystal's structure is within 0.1 Å of space group Immm."], "caution": "Some of these results are doubtful; see the notes after them.", "structure": {"cell": {"a": 13.537, "b": 7.409, "c": 2.994, "beta": 102.39}, "sites": [["Ag", "4i", 0.3347, 0, 0.3355], ["Au", "2a", 0, 0, 0], ["Zn", "4h", 0, 0.3034, 0.5], ["Zn", "8j", 0.1673, 0.193, 0.1665]], "relaxed_in": "r²SCAN", "starting_structure": "a calculated one from the Alexandria database"}, "values": {"sites": {"Ag": {"Vzz_1e21_V_per_m2": 6.51, "asymmetry": 0.53}, "Au": {"Vzz_1e21_V_per_m2": 14.7, "asymmetry": 0.34, "Vzz_axis": "along c", "isotope": "197Au", "quadrupole_coupling_size_MHz": 194, "highest_NQR_line_MHz": 99.0}, "Zn1": {"Vzz_1e21_V_per_m2": 3.39, "asymmetry": 0.05, "isotope": "67Zn", "quadrupole_coupling_size_MHz": 10.0, "highest_NQR_line_MHz": 3.0}, "Zn2": {"Vzz_1e21_V_per_m2": 3.78, "asymmetry": 0.45, "isotope": "67Zn", "quadrupole_coupling_size_MHz": 11.1, "highest_NQR_line_MHz": 3.22}}}, "ground_state": {"method": "r²SCAN", "program": "dft", "energy_above_hull_meV_per_atom": 84, "magnetic_order": "none"}, "notes_on_the_results": {"notes": ["By Löwdin's projections in the DFT code, Au's d orbitals hold 9.79 electrons, and dxy + dx²−y² − (dxz + dyz)/2 − dz² is −0.04, with z along the axis of Vzz. These counts move charge from anions to cations, so they compare only between sites with like neighbours, and to about 0.03 electron. A positive imbalance makes Vzz more positive, but uneven p orbitals, which aren't counted, often outweigh it.", "The gradient at Au is less sure than the known error says. Those of linear gold(I) were 11 to 38% too small, and those of square-planar gold(III) up to 1.9 mm/s off, most of all where the measured one is near zero.", "At Ag, Zn1 and Zn2, a coarser mesh of k-points may change the gradient by up to a quarter, or by 0.04 × 10²¹ V/m² where it is small."]}, "run_times": {"this_property": ["r²SCAN single point with electric field gradients (9 atoms, 3,024 k-points): 32 s on 16 vCPUs (Intel Xeon).", "r²SCAN single point with electric field gradients on a coarser k-mesh as a check (9 atoms, 1,360 k-points): 58 s on 4 vCPUs (Intel Xeon).", "r²SCAN single point (9 atoms, 640 k-points): 28 s on 16 vCPUs (Intel Xeon).", "Together these used 20 vCPU-minutes."]}}